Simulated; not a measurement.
{"formula": "RbHg2ScF8", "space_group": "P-1", "property": "band gap", "method": {"name": "HSE06, without phonons or spin–orbit coupling, but for the values that name the coupling", "program": "dft"}, "notes": ["The change that spin–orbit coupling makes to the gap is from HSE06 made self-consistent with it.", "Coordinates of k are in the reciprocal axes of the conventional cell."], "structure": {"cell": {"a": 4.9, "b": 5.446, "c": 7.705, "alpha": 80.17, "beta": 85.1, "gamma": 87.87}, "sites": [["Rb", "1a", 0, 0, 0], ["Hg", "2i", 0.4544, 0.4664, 0.2463], ["Sc", "1b", 0, 0, 0.5], ["F", "2i", 0.1153, 0.7483, 0.7081], ["F", "2i", 0.1786, 0.8025, 0.3257], ["F", "2i", 0.3325, 0.2283, 0.4875], ["F", "2i", 0.4597, 0.2683, 0.9841]], "relaxed_in": "r²SCAN", "starting_structure": "a calculated one from the Alexandria database"}, "values": {"band_gap_eV": 4.39, "gap_type": "indirect", "valence_top_at": "zone-boundary point k = (0.5, 0, 0)", "conduction_bottom_at": "Γ", "least_direct_gap_eV": 4.65, "least_direct_gap_at": "Γ", "band_gap_with_spin_orbit_eV": 4.29, "least_direct_gap_with_spin_orbit_eV": 4.55}, "ground_state": {"method": "r²SCAN", "program": "dft", "energy_above_hull_meV_per_atom": 77, "band_gap_eV": 3.05, "band_gap_with_spin_orbit_eV": 2.95, "magnetic_order": "none"}, "notes_on_the_results": {"on_the_method": {"known_error": "In our tests on ten ionic halides to which it gave 4 to 6 eV, HSE06 was 1.1 to 2.6 eV narrower than the measured band gap."}}, "run_times": {"this_property": ["HSE06 single point with band energies, 2 runs (12 atoms): 6 s (18 k-points, bands at 1 k-point) and 8 s (32 k-points, bands at 6 k-points) on 16 vCPUs (AMD EPYC).", "HSE06+SOC single point with band energies (12 atoms, 18 k-points, bands at 1 k-point): 28 s on 16 vCPUs (AMD EPYC).", "Together these used 11 vCPU-minutes."]}}